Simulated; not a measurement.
{"material": "amorphous Al₆₃Si₂₂B₁₅ oxide", "family": "silicate glasses and oxynitrides", "design": {"base": "Al", "second": "Si", "second_percent": 22, "third": "B", "third_percent": 15, "fourth": null, "fourth_percent": 0, "nitrogen": 0}, "nominal_atomic_percent": {"Al": 24.14, "B": 5.75, "O": 61.69, "Si": 8.43}, "method": "One cell of this glass, which learned potentials quenched from the melt and DFT then relaxed. One cell's values scatter about the glass's. Springs kept the hot anions from pairing. So fast a quench leaves more disorder than a real glass has, and the composition may really crystallise or unmix. VASP then calculated the cells in r²SCAN+rVV10 at one k-point, without spin. A cell counts as relaxed if no force is over 0.15 eV/Å. A learned potential proposes how the ions follow a strain or a field, and directions in which it slides are pinned. That can leave one cell's modulus a fifth too high. The moduli are Voigt's averages, an upper bound. Neighbours are counted within 1.32 times the cation's usual distance to its three nearest anions, and their means are over the cations. The mean bond length averages each kind of bond's median. The formation energy is from the elements' crystals and molecules, whose runs had their own cutoff and k-meshes, with no correction. The electrons' responses are plain r²SCAN's. The spectrum is of independent electrons on a finer mesh, with the empty bands raised by HSE06's shift. Tauc's line is fitted where α is 30,000 to 200,000 per cm, and no gap is given where it ends well below the cells' lowest transitions. The index is at 633 nm, from ε∞ in a finite field, with that spectrum's dispersion.", "check_against_measurements": {"summary": "Against measurements on dense films and bulk glasses of oxides and oxynitrides, this method's mean error, and its root-mean-square error in a change, were: density 1% low and 5% (45 cases); Young's modulus 18% low and 21% (29 cases); index 1% high and 3% (34 cases); dielectric constant κ 3% low and 37% (76 cases); Tauc gap 13% low and 23% (31 cases, and 1 with no value). Over amorphous materials of all sorts, they were 1% high and 2% for 50 bond lengths, and 1% high and 13% for 53 coordination numbers. No formation energy or thermal conductivity was compared.", "properties": {"density": {"bar": "met", "least_change_taken_as_resolved": "12%"}, "Young's modulus": {"bar": "missed, with an error in a change of 21% (23% among films), against a bar of 11% and 64% for predicting no change", "least_change_taken_as_resolved": "26%"}, "refractive index": {"bar": "missed, with an error in a change of 4.1% among films, against a bar of 3.5% and 19% for predicting no change", "least_change_taken_as_resolved": "7%"}, "dielectric constant κ": {"bar": "missed, with an error in a change of 37% (45% among films), against a bar of 15% and 90% for predicting no change", "least_change_taken_as_resolved": "45%"}, "Tauc gap": {"bar": "missed, with an error in a change of 23%, against a bar of 9% and 39% for predicting no change", "least_change_taken_as_resolved": "26%"}, "mean bond length": {"bar": "missed, with an error in a change of 2.7% among films, against a bar of 2% and 22% for predicting no change", "least_change_taken_as_resolved": "4%"}, "mean coordination number": {"bar": "missed, with an error in a change of 13% (15% among films), against a bar of 10% and 69% for predicting no change", "least_change_taken_as_resolved": "17%"}}}, "atoms_in_the_cell": {"Al": 24, "B": 6, "O": 61, "Si": 8}, "density_g_per_cm3": 2.693, "youngs_modulus_gpa": 102.55, "mean_coordination": 4.079, "mean_bond_length_angstrom": 1.714, "formation_energy_ev_per_atom": -3.023, "static_dielectric_constant": 6.356, "refractive_index": 1.59, "tauc_gap_ev": 6.173, "bulk_modulus_gpa": 77.783, "shear_modulus_gpa": 40.05, "electronic_dielectric_constant": 2.495, "hse06_gap_between_levels_at_gamma_ev": 5.841, "failures": [], "structure_from_the_learned_potential": {"cubic_cell_side_angstrom": 10.568, "positions_angstrom": {"Al": [[9.139, 1.2, 6.325], [0.642, 3.359, 0.664], [5.301, 0.658, 1.712], [0.23, 6.758, 6.855], [5.875, 1.45, 9.499], [1.768, 2.91, 3.634], [6.704, 9.038, 2.919], [0.791, 0.89, 7.489], [2.148, 4.686, 8.568], [6.741, 1.626, 4.118], [6.317, 6.548, 9.652], [8.027, 2.234, 1.289], [9.234, 3.315, 4.222], [5.034, 9.447, 10.179], [3.718, 6.53, 10.48], [2.81, 8.349, 3.071], [9.44, 7.544, 9.035], [8.911, 2.565, 9.399], [0.411, 8.538, 4.131], [0.901, 8.109, 0.851], [2.4, 7.895, 8.677], [0.58, 0.552, 10.199], [3.357, 0.342, 8.276], [0.312, 1.015, 2.519]], "B": [[4.261, 2.898, 7.764], [5.772, 4.094, 0.059], [8.839, 6.662, 0.669], [9.155, 10.087, 2.497], [2.825, 4.732, 2.075], [3.095, 0.526, 2.846]], "O": [[0.01, 2.533, 3.415], [8.626, 9.016, 8.639], [2.956, 5.644, 1.16], [1.161, 7.839, 2.597], [1.079, 5.112, 7.12], [2.093, 9.069, 4.574], [6.694, 1.592, 2.312], [10.289, 10.02, 3.335], [8.12, 3.749, 2.973], [4.65, 1.544, 8.066], [5.135, 7.694, 10.21], [0.297, 9.674, 0.491], [3.076, 6.164, 8.853], [7.418, 4.618, 6.081], [5.226, 3.685, 7.231], [2.494, 0.159, 6.688], [8.495, 6.044, 1.819], [3.707, 9.326, 8.884], [6.663, 5.956, 8.11], [3.948, 7.123, 3.373], [6.091, 5.635, 2.824], [8.344, 9.047, 2.402], [7.965, 6.856, 10.198], [6.306, 10.188, 9.082], [6.897, 3.982, 0.914], [10.499, 7.466, 5.332], [0.565, 7.638, 8.417], [5.301, 5.375, 10.517], [9.169, 6.304, 7.632], [1.981, 3.521, 5.204], [5.832, 2.89, 4.812], [9.424, 3.155, 0.518], [6.837, 9.118, 6.707], [0.116, 2.456, 6.757], [3.683, 4.523, 3.127], [2.398, 7.85, 10.551], [4.434, 9.384, 5.644], [6.327, 8.02, 4.278], [10.075, 7.1, 0.273], [1.726, 3.87, 2.102], [1.139, 4.177, 9.847], [2.485, 8.012, 6.895], [5.011, 5.374, 5.197], [10.075, 1.313, 9.005], [7.842, 0.85, 7.438], [4.718, 0.634, 0.063], [0.968, 1.633, 0.96], [1.817, 0.7, 8.965], [6.486, 10.424, 4.311], [8.39, 1.882, 4.875], [3.079, 9.863, 2.268], [4.21, 1.267, 2.902], [10.328, 10.539, 6.421], [8.438, 3.875, 8.384], [5.287, 3.079, 9.973], [5.745, 9.513, 1.557], [2.999, 3.271, 7.973], [7.523, 1.734, 10.186], [1.957, 1.137, 3.342], [9.114, 0.791, 1.935], [10.018, 4.444, 5.251]], "Si": [[0.693, 3.866, 6.095], [6.001, 9.176, 5.35], [5.864, 4.133, 5.821], [7.497, 9.917, 7.978], [7.363, 4.933, 2.186], [2.856, 9.27, 6.004], [7.945, 5.163, 7.546], [4.687, 5.738, 3.668]]}}, "structure_relaxed_by_dft": {"cubic_cell_side_angstrom": 10.566, "positions_angstrom": {"Al": [[9.132, 1.201, 6.328], [0.644, 3.364, 0.661], [5.301, 0.661, 1.718], [0.229, 6.755, 6.857], [5.882, 1.445, 9.499], [1.766, 2.911, 3.634], [6.703, 9.028, 2.917], [0.79, 0.888, 7.487], [2.153, 4.692, 8.564], [6.745, 1.624, 4.117], [6.317, 6.557, 9.642], [8.027, 2.244, 1.294], [9.229, 3.315, 4.225], [5.029, 9.447, 10.194], [3.726, 6.53, 10.48], [2.802, 8.344, 3.069], [9.443, 7.546, 9.035], [8.908, 2.574, 9.402], [0.405, 8.537, 4.131], [0.9, 8.109, 0.848], [2.404, 7.896, 8.676], [0.573, 0.555, 10.198], [3.354, 0.34, 8.279], [0.306, 1.019, 2.523]], "B": [[4.275, 2.896, 7.775], [5.77, 4.09, 0.046], [8.837, 6.657, 0.668], [9.15, 10.084, 2.474], [2.828, 4.732, 2.075], [3.09, 0.527, 2.85]], "O": [[0.007, 2.539, 3.418], [8.629, 9.015, 8.64], [2.973, 5.639, 1.156], [1.153, 7.837, 2.594], [1.078, 5.114, 7.126], [2.086, 9.066, 4.571], [6.698, 1.586, 2.314], [10.286, 10.014, 3.323], [8.117, 3.734, 2.967], [4.652, 1.533, 8.07], [5.138, 7.696, 10.218], [0.291, 9.67, 0.483], [3.086, 6.168, 8.848], [7.421, 4.628, 6.069], [5.251, 3.666, 7.23], [2.491, 0.163, 6.689], [8.488, 6.034, 1.815], [3.703, 9.324, 8.892], [6.662, 5.964, 8.1], [3.944, 7.126, 3.387], [6.084, 5.625, 2.827], [8.334, 9.044, 2.375], [7.966, 6.854, 10.19], [6.305, 10.179, 9.094], [6.891, 3.974, 0.913], [10.498, 7.453, 5.33], [0.57, 7.631, 8.417], [5.306, 5.374, 10.5], [9.174, 6.304, 7.635], [1.98, 3.538, 5.199], [5.838, 2.897, 4.798], [9.425, 3.163, 0.516], [6.83, 9.112, 6.713], [0.12, 2.452, 6.749], [3.679, 4.525, 3.139], [2.399, 7.844, 10.551], [4.434, 9.389, 5.632], [6.34, 8.009, 4.283], [10.076, 7.1, 0.277], [1.723, 3.87, 2.099], [1.145, 4.183, 9.844], [2.488, 8.019, 6.895], [5.007, 5.38, 5.214], [10.072, 1.323, 9.003], [7.831, 0.85, 7.437], [4.721, 0.64, 0.069], [0.962, 1.637, 0.96], [1.811, 0.688, 8.966], [6.487, 10.42, 4.307], [8.387, 1.879, 4.877], [3.08, 9.857, 2.271], [4.206, 1.274, 2.904], [10.317, 10.531, 6.429], [8.439, 3.874, 8.372], [5.286, 3.076, 9.95], [5.735, 9.506, 1.56], [3.011, 3.28, 7.98], [7.523, 1.741, 10.185], [1.949, 1.138, 3.346], [9.112, 0.802, 1.93], [10.008, 4.446, 5.257]], "Si": [[0.69, 3.869, 6.096], [6.004, 9.172, 5.351], [5.869, 4.132, 5.819], [7.492, 9.913, 7.984], [7.357, 4.923, 2.188], [2.856, 9.273, 5.996], [7.946, 5.168, 7.538], [4.685, 5.738, 3.68]]}}, "run_times": ["melt and quench on the learned potential PET-MAD-S 1.6 (with VASP's single points, to correct its pressure), 6 runs (99 to 102 atoms): 4,167 to 7,602 s each on 4 vCPUs (AMD EPYC, Intel Xeon).", "r²SCAN+rVV10 relaxation in VASP, 6 runs (99 to 102 atoms): 200 to 423 s each on 16 vCPUs (AMD EPYC, Intel Xeon).", "r²SCAN response to a field in VASP, 4 runs (99 to 102 atoms): 650 to 1,181 s each on 16 vCPUs (AMD EPYC, Intel Xeon).", "r²SCAN+rVV10 force constants in VASP, 4 runs (99 to 102 atoms): 459 to 1,015 s each on 16 vCPUs (AMD EPYC, Intel Xeon).", "r²SCAN+rVV10 elastic constants in VASP, 6 runs (99 to 102 atoms): 536 to 787 s each on 16 vCPUs (AMD EPYC, Intel Xeon).", "HSE06 levels in VASP, 4 runs (99 to 102 atoms): 108 to 143 s each on 16 vCPUs (AMD EPYC).", "r²SCAN optical spectrum in VASP, 4 runs (99 to 102 atoms): 368 to 649 s each on 16 vCPUs (AMD EPYC, Intel Xeon).", "r²SCAN response to a field in VASP (again, by damped steps, as the Born charges had missed their sum rule) (102 atoms): 1,574 s on 16 vCPUs (AMD EPYC)."]}